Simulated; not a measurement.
{"what": "the O 1s XPS line at a defect", "defect": "La in place of Hf", "place": "2.7 Å from the electrode's outer plane at interface 1", "stack": "monoclinic HfO₂(010) between W(110) electrodes with 5.6 more O per nm²", "series": ["XPS lines: Impurities in place of the oxide's cation at interface 1, in a stack of monoclinic HfO₂(010) between W(110) electrodes with 5.6 more O per nm², by the element", "XPS lines: La in place of the oxide's cation at the interface, for monoclinic HfO₂ between electrodes, by the electrode"], "model": "The clean cell has 255 atoms and an area of 107 Å², with sides of 10.6 and 10.2 Å. It repeats the electrode and the oxide with no vacuum, so it's a shorted capacitor with two interfaces, whose outer planes of metal are 21.5 Å apart. The electrode is 5 atomic planes of bcc W(110). It's strained by +1.9% and −1.6% in the plane, to fit the oxide, which has r²SCAN's lattice. The oxide has 6 O atoms beyond its formula for each interface. From interface 1 to 2, its planes of 8 cations have 14, 16, 16, 16, 16, 16, 16 and 14 O atoms before, between and after them. The learned potential PET-MAD annealed its faces from 2200 K, with springs that kept the electrode whole and the layers from mixing. r²SCAN took the lowest of 3 such stacks, tried 28 local disturbances on it (none of the last round lowered it by over 0.06 eV), and relaxed its atoms and period. It is one model, and a real interface has many structures.", "method": "XPS binding energies by ΔSCF in VASP 6.6.1, with plane waves to 420 eV and PAW potentials, in the meta-GGA r²SCAN, the meta-GGA LAK and the GGA PBEsol, each self-consistent. A binding energy is the total energy with one core electron taken from one atom, less the ground state's, with the atoms held. The valence electrons relax about the hole. The hole is spherical and has no spin, and the other core electrons are frozen, so there are no multiplets, spin–orbit splittings, satellites or widths. The structures were relaxed beforehand in our DFT code's r²SCAN. The runs have the one k-point (¼, ¼, 0), 0.2 eV of Gaussian smearing and no spin. The electron goes to the Fermi level, so the cell stays neutral. The hole's periodic images are removed by this study's own model of a Gaussian charge between grounded plates, with the oxide's calculated optical permittivity. The metal's electrons screen the hole, partly on its own atom, whose gain is counted in the bands within about 1 eV of the Fermi level. Holes are made only in the metal and within about 5.5 Å of it, since in so small a cell a further one and its images can pull the oxide's conduction band down to the Fermi level. The defect has the lowest form that a search found near its site, from starts that were built by rule or proposed by learned potentials. It's named as it was built, and its bonds show what it became. Only a few of the added and near atoms have a hole. Most near ones were picked for a bond to an added atom or for the largest change of their potential in our DFT code, so they aren't typical. The Fermi level sets its charge. Its own images are removed by that model too, with the static permittivity and a charge that is fitted to the far atoms' levels. The PAW files are Hf_sv_GW, La, O and W_sv_GW. Where mixing didn't settle, a run went on by direct minimisation, and any error from FEXCP is that first try's.", "known_errors": "Against measurements, this study's HSE06 values (r²SCAN's at metals) were off on average by 0.32 eV (28.4%) in 55 shifts of atoms at interfaces or defects (with the right sign in 50 of the 51 of 0.3 eV or more), 0.33 eV (12.1%) in 16 shifts between layers (with the right sign in 16 of the 16 of 0.3 eV or more) and 0.42 eV (42% of a typical shift of 1 eV) in 38 lines counted from another element's or from a metal's Fermi level. Our marks are 25% with nine right signs in ten for each of the first two groups, and 0.5 eV for the third. By those, the first misses. Without GeO₂'s values, whose miss led us to change Ge's PAW file, the first group was 0.29 eV (26.6%) off, and the first misses. 49 more measured values have no calculated one. A measured peak's assignment to a bonding is itself often inferred, and some were measured on another shell, as Ga's and Ge's 3d. Of the shifts in the first two groups, O's 12 were 0.50 eV (32.1%) off. As a test of the frozen core, HSE06's shifts between gas molecules were set against all-electron ΔSCF in PySCF: O 1s was, on average over 15 shifts, 0.02 eV (1%) off. The oxide's binding energies include this model's interface dipole, and are probably too high: against 18 measurements, such stacks' barriers for electrons in our DFT code's HSE06 were 0.8 eV off on average (25%) with oxidised interfaces and 1.3 eV (42%) with stoichiometric ones, mostly too low. In r²SCAN, in two stacks on Ru, a 4 × 4 mesh of k-points lowered the metal's line by 0.12 to 0.13 eV, which can be most of a metal atom's shift, and six of the oxide's by up to 0.06 eV (6% of a shift of 1 eV). In four stacks, twice the area moved eight of the oxide's lines by −0.07 to +0.12 eV. It raised most those whose hole draws part of an electron into the oxide, as happens where the barrier is low. ", "notes": ["With the defect, O82 lies 1.6 Å from its own site in the clean stack; 9 bonds beyond the defect's own atoms have formed or broken, so the changes include a rearrangement of the stack.", "No hole was made on La, as in tests that pulled its empty 4f shell under the filled levels, and didn't converge."], "conventions": "A shift is positive where the binding energy is higher, and counts from a layer's mean line in the clean stack: O 1s from that of the monoclinic HfO₂(010). A mean line is that of the layer's regular inner atoms, with their mean initial state and the mean screening of up to three of them. In the oxide they are those 3 to 5.5 Å from the metal, which screens them more than it would a thick film, and so unevenly that this zero is uncertain by a few tenths of an eV. A shift's initial-state part is that of the core's Kohn–Sham level in the ground state, and its final-state part is the rest, which comes from how the hole is screened. Each binding energy is calculated as a difference from the same line in a gas, and put on an absolute scale by the measured O 1s at 539.9 eV in H₂O (as given in Huang, J. Chem. Theory Comput., 20, 7990, 2024). A shift uses no measured value. Bader charges are our DFT code's, in r²SCAN, without the hole. Atoms keep their numbers in the clean stack. A depth counts from the plane that divides two layers, which an interface's own atoms can lie on either side of. Added atoms follow the last. A change is an atom's binding energy with the defect, less its own in the clean stack. Places in Å count from the defect's centre, with z across the layers.", "mean_lines_of_the_clean_stack": [{"line": "O 1s", "layer": "monoclinic HfO₂(010)", "inner_atoms": 32, "of_which_a_hole_counts_in_the_mean": 3, "shift_eV": "the zero", "O 1s binding energy from the Fermi level, eV": {"r²SCAN": 531.06, "LAK": 531.03, "PBEsol": 531.15}, "standard_deviation_of_their_initial_state_shifts_in_PBEsol_eV": 0.31, "part of the line that is screening by the other layers, in the continuum model, eV": -0.27}], "the_same_atoms_in_the_clean_stack": [{"atom": "O82", "place": "2.0 Å into the monoclinic HfO₂(010) from the electrode's outer plane at interface 1", "bonds_angstrom": {"Hf85": 2.0, "W74": 2.025, "Hf90": 2.092}, "bond_angles_degrees": [110, 110, 130], "bader_charge": -1.29, "O 1s shift, eV": {"r²SCAN": -0.68, "LAK": -0.76, "PBEsol": -0.56}, "parts_of_PBEsol's_shift_eV": {"initial_state": -0.18, "final_state": -0.38}, "O 1s binding energy from the Fermi level, eV": {"r²SCAN": 530.38, "LAK": 530.27, "PBEsol": 530.59}, "its_gain_of_electrons_with_the_hole_in_r²SCAN": -0.04}, {"atom": "O81", "place": "1.4 Å outside the electrode's outer plane at interface 1", "bonds_angstrom": {"W72": 2.038, "W67": 2.239, "W63": 2.249, "Hf89": 2.271}, "bader_charge": -1.25, "O 1s shift, eV": {"r²SCAN": -0.14, "LAK": -0.2, "PBEsol": 0.0}, "parts_of_PBEsol's_shift_eV": {"initial_state": 0.85, "final_state": -0.85}, "O 1s binding energy from the Fermi level, eV": {"r²SCAN": 530.91, "LAK": 530.83, "PBEsol": 531.16}}], "with_the_defect": [{"place": "2.7 Å into the monoclinic HfO₂(010) from the electrode's outer plane at interface 1", "new_bonds_angstrom": {"W62–O82": 2.19, "W71–O247": 2.23, "W73–O82": 2.1, "O81–La256": 2.79, "O83–La256": 2.43, "Hf86–O246": 2.33, "O93–La256": 2.21, "O97–La256": 2.37, "O100–La256": 2.46, "O247–La256": 2.6}, "broken_bonds_angstrom": {"W67–O81": 3.15, "W68–O80": 3.26, "W72–O79": 2.95, "W73–O245": 2.98, "O82–Hf90": 3.6}, "atoms_with_a_hole": [{"atom": "O82", "which": "3.2 Å from the defect's centre", "place": "1.1 Å outside the electrode's outer plane at interface 1", "bonds_angstrom": {"W74": 2.01, "W73": 2.095, "W62": 2.186}, "bond_angles_degrees": [82, 86, 93], "bader_charge": -1.21, "O 1s shift, eV": {"r²SCAN": -0.48, "LAK": -0.54, "PBEsol": -0.32}, "parts_of_PBEsol's_shift_eV": {"initial_state": 0.64, "final_state": -0.96}, "O 1s binding energy from the Fermi level, eV": {"r²SCAN": 530.58, "LAK": 530.49, "PBEsol": 530.84}, "change_eV": {"r²SCAN": 0.2, "LAK": 0.22, "PBEsol": 0.24}, "parts_of_PBEsol's_change_eV": {"initial_state": 0.82, "final_state": -0.58}}, {"atom": "O81", "which": "bonded to the added La", "place": "1.7 Å into the monoclinic HfO₂(010) from the electrode's outer plane at interface 1", "bonds_angstrom": {"W72": 2.082, "Hf89": 2.173, "W63": 2.235, "La256": 2.792}, "bader_charge": -1.29, "O 1s shift, eV": {"r²SCAN": -0.74, "LAK": -0.78, "PBEsol": -0.6}, "parts_of_PBEsol's_shift_eV": {"initial_state": 0.22, "final_state": -0.82}, "O 1s binding energy from the Fermi level, eV": {"r²SCAN": 530.32, "LAK": 530.24, "PBEsol": 530.56}, "its_gain_of_electrons_with_the_hole_in_r²SCAN": -0.03, "change_eV": {"r²SCAN": -0.59, "LAK": -0.58, "PBEsol": -0.6}, "parts_of_PBEsol's_change_eV": {"initial_state": -0.63, "final_state": 0.03}}], "near_atoms_angstrom": {"La256": [0.0, 0.0, 0.0], "O93": [0.38, 1.74, 1.3], "O97": [-1.31, -1.16, 1.6], "O83": [-1.95, -1.0, -1.06], "O100": [1.44, -1.07, 1.68], "O247": [1.96, 1.34, -1.06], "O81": [-1.78, 1.89, -1.03], "W63": [-1.64, 0.38, -2.67], "W75": [0.95, 0.99, -2.86], "O82": [-0.1, -2.76, -1.58], "O105": [-2.41, 1.42, 1.84], "Hf88": [1.99, 2.78, 0.46], "W74": [0.8, -1.6, -2.95], "Hf91": [-2.73, -2.3, 0.47], "Hf111": [-0.05, -2.45, 2.66], "O78": [3.38, -1.1, -0.68], "Hf90": [2.67, -2.41, 0.7]}, "PBEsol's initial-state changes of the near atoms' lines, with no hole, eV": {"O93 1s": -0.24, "O97 1s": -0.29, "O83 1s": -0.22, "O100 1s": -0.13, "O247 1s": 0.09, "O81 1s": -0.63, "W63 4f": 0.0, "W75 4f": -0.26, "O82 1s": 0.82, "O105 1s": -0.09, "Hf88 4f": -0.44, "W74 4f": -0.19, "Hf91 4f": -0.11, "Hf111 4f": -0.11, "O78 1s": -0.17, "Hf90 4f": -0.17}}], "agreement_of_the_functionals_on_the_changes": {"margin": 0.1, "all methods": {"on_each_atom's_sign": {"agree": 2, "disagree": 0}, "on_each_pair's_order": {"agree": 1, "disagree": 0}}, "LAK against r²SCAN": {"on_each_atom's_sign": {"agree": 2, "disagree": 0}, "on_each_pair's_order": {"agree": 1, "disagree": 0}, "mean_difference": 0.015, "mean_absolute_difference_as_percent_of_the_mean_size": 3.8, "mean_absolute_difference_in_changes_between_atoms_as_percent_of_their_mean_size": 1.3}, "PBEsol against r²SCAN": {"on_each_atom's_sign": {"agree": 2, "disagree": 0}, "on_each_pair's_order": {"agree": 1, "disagree": 0}, "mean_difference": 0.015, "mean_absolute_difference_as_percent_of_the_mean_size": 6.3, "mean_absolute_difference_in_changes_between_atoms_as_percent_of_their_mean_size": 6.3}}, "median minutes for one hole on 32 CPUs, with each functional starting from the last one's orbitals": {"PBEsol": 21.1, "r²SCAN": 11.2, "LAK": 13.4}, "run_times": ["single points of the ground state in VASP, in PBEsol, then r²SCAN, then LAK, 2 runs (255 atoms): 2,473 to 2,667 s each on 32 vCPUs (AMD EPYC, Intel Xeon).", "single points with a core hole in VASP, in PBEsol, then r²SCAN, then LAK, 7 runs (255 atoms): 2,146 to 5,910 s each on 32 vCPUs (AMD EPYC)."]}